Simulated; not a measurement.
{"title": "On bare rutile TiO₂(110), one Ti atom takes 1 acac", "sort": "removal by an acid", "process": "A model of a step in thermal atomic layer etching. Materials and reagents are varied systematically, so this pair needn't be a known or workable etch.", "surface": "bare rutile TiO₂(110). The reacting atom is one of the top Ti atoms, chosen for its low coordination. It starts with 5 O as neighbours.", "notation": "Each energy is that of its equation's right side less the left, so it's negative where energy is released. What isn't in square brackets is a gas. acac is acetylacetonate.", "series": [{"series": "On oxides, a metal atom takes 1 acac", "what_changes": "the surface", "here": "bare rutile TiO₂(110)"}, {"series": "On the (110) face of a rutile dioxide, a metal atom takes 1 acac", "what_changes": "the compound", "here": "TiO₂"}, {"series": "On bare rutile TiO₂(110), one Ti atom takes 1 of an anionic ligand", "what_changes": "the ligand", "here": "acac"}, {"series": "On bare rutile TiO₂(110), one Ti atom takes one acac after another", "what_changes": "their number", "here": 1}], "method": {"slab": "The slab was cut from the bulk crystal, with 3 trilayers, of which the lowest is held. Its back has split water, which stands in for the crystal below. For this record DFT relaxed all but the 54 held atoms of the slab's 126 (Ti₃₆H₁₂O₇₈), in a periodic cell of 10.97 by 10.97 Å at 72° (1.15 nm²) that is 30 Å high.", "dft": "Plane-wave PAW DFT in our DFT code, with a cutoff of 570 eV (around which the plane waves fade out), the Γ point alone, Gaussian smearing of 0.02 eV and a dipole correction. Each gas is one molecule in a box, at the same cutoff. Structures were converged on r²SCAN+rVV10's own forces, to 0.03 eV/Å unless a doubt says otherwise, by our optimiser, in which a learned potential only chooses the next point. Each energy is then a single point with a search for lower electronic states, magnetic ones included. The values in HSE06-D3(BJ), rev-vdW-DF2, RPBE and ωB97M-V are such single points on r²SCAN+rVV10's structures, and not those methods' own minima or saddles. RPBE has no dispersion term, so can put a state that dispersion binds, as it does a large adsorbed molecule, far too high.", "search": "Each changed surface was searched with the potential PET-MAD-S 1.6, learned from r²SCAN without spin, with D3(BJ) added, in 432 relaxations from random starts, short hot dynamics, ligands placed anew, hops of anions and hops of protons. Only forms in which every ligand is whole and bonded to the reacting atom, and no other metal atom has moved by over 1.6 Å, were counted. Those counts include a deeper search, from new starts and with more moves of anions, for the surface with 1 acac on its Ti atom and 1 H on its O atoms. Molecules' shapes and spins were searched with the learned potential OrbMol-v2. DFT relaxed the lowest one or few of each, and its own lowest is given. A lower form may exist."}, "known_errors": ["This sort missed our check against whether acetylacetone etches oxide powders continuously, a little or not at all, which tests only an order. Over 9 cases, the energy of an atom's whole removal from one flat face in r²SCAN+rVV10 put 7 of 20 like pairs (35%) in the measured order, where the mark was 75% and chance gives 50%. So these energies alone don't tell which oxides an acid etches. No other acid was tested. Split afterwards, 4 of 6 pairs of one valence were right, but only 3 of the other 14. The likely reason is that these energies lack the entropy of the gas that is used up, and so favour a metal that takes more ligands.", "A search with twice the effort and another seed led DFT to a form of one of the changed surfaces over 0.1 eV lower in 11 of 46 repeated cases (by up to 1.33 eV). Those repeats were made without any deeper search. On halides, slabs with 1.5 to 2.1 times the atoms changed 12 cases' energies by 0.076 eV on average (2.1% of their mean size), and by at most 0.22. VASP, on the same structures and where it found the same total moments, changed 26 cases' energies by 0.035 eV on average (1.3% of their mean size), and by at most 0.18. A finer k-mesh changed 24 cases' energies by 0.007 eV on average (0.2% of their mean size), and by at most 0.08.", "With two or more ligands on the atom, one search alone can miss a far lower form. ", "Molecules and crystals passed our check of the changes between like cases, against measured or tabulated enthalpies, which include the vibrations that these energies lack. r²SCAN+rVV10's mean errors, with their shares of the enthalpies' mean size, were 0.17 eV (5%) for 19 sublimations of halides, 0.10 eV (9%) for 13 gaseous dimers and adducts, 0.31 eV (33%) for 9 gas reactions that each exchange two to four F for Cl (half of it from InF₃ alone) and 0.33 eV (35%) for 4 reactions that form gaseous acetylacetonates. In the first two groups its values mostly lie above the enthalpies. On r²SCAN+rVV10's structures the four shares were 4, 8, 50 and 52% in HSE06-D3(BJ); 11, 10, 39 and 46% in rev-vdW-DF2; 43, 42, 41 and 53% in RPBE; 4, 5, 35 and 24% in ωB97M-V.", "Energies are electronic ones, extrapolated to no smearing, with no zero-point, thermal or entropy terms and no spin–orbit coupling. They hold for this slab and coverage, and the slab's size wasn't varied for this case.", "These are differences between minima. No barrier was calculated, nor any decomposition of the ligands, and each gas is the one written molecule, though some would condense or form larger ones."], "doubts": ["Some of these results are doubtful; see the notes after them."], "values": [{"quantity": "energy to take up the last ligand from its acid", "definition": "[the starting surface] + Hacac → [the surface with 1 acac on its Ti atom and 1 H on its O atoms]", "eV": {"r²SCAN+rVV10": -2.27, "HSE06-D3(BJ)": -2.29, "rev-vdW-DF2": -1.86, "RPBE": -0.25, "ωB97M-V": -2.37}, "agreement": "The 4 methods with dispersion agree on the sign, and span 0.51 eV, or 22% of r²SCAN+rVV10's value. RPBE, without dispersion, has the same sign as r²SCAN+rVV10."}], "states": {"about": "All of these are r²SCAN+rVV10's, unless a key names another method. An atom's number is its place in the cell, and a bonded neighbour is any atom within about 1.3 times the sum of the covalent radii. A slab's gap and edges are those of the whole thin slab at its k-points, surface states and underside included, so they aren't the material's own. The dipole is the whole cell's, and is positive where its positive end is on top. Numbers differ from state to state. Positions are those of the reacting atom, its ligands and their bonded neighbours, or of the atoms around a vacancy, with the vacuum along +z.", "each": [{"state": "the starting surface", "formula": "Ti₃₆H₁₂O₇₈", "bonded_neighbours_Å": {"Ti98": "O86 1.79, O110 1.94, O109 1.94, O119 1.94, O118 1.94"}, "bonds_that_tie_it_to_the_surface_Å": {"Ti98": [1.79, 1.94, 1.94, 1.94, 1.94]}, "bader_charges_e": {"Ti98": 2.33}, "gap_eV": {"r²SCAN+rVV10": 2.27, "HSE06-D3(BJ)": 3.43}, "band_edges_from_the_vacuum_eV": {"r²SCAN+rVV10": {"highest_filled": -7.53, "lowest_empty": -5.26}, "HSE06-D3(BJ)": {"highest_filled": -8.27, "lowest_empty": -4.84}}, "dipole_e_Å": -0.52, "positions_Å": "O86 2.40 1.74 12.84; Ti98 2.40 1.73 14.64; O109 0.49 1.84 14.97; O110 2.87 3.58 14.97; O118 1.93 -0.13 14.95; O119 4.31 1.62 14.95"}, {"state": "the surface with 1 acac on its Ti atom and 1 H on its O atoms", "formula": "Ti₃₆C₅H₂₀O₈₀", "other_starts_relaxed_by_dft_lie_higher_by_eV": [0.1, 0.16], "bonded_neighbours_Å": {"Ti98": "O128 1.93, O110 1.93, O109 1.94, O119 1.97, O118 1.98, O86 2.01", "H127": "O123 0.97"}, "bonds_that_tie_it_to_the_surface_Å": {"Ti98": [1.93, 1.94, 1.97, 1.98, 2.01]}, "ligands'_bonds_to_metal_atoms_Å": ["acac: O128–Ti98 1.93, O134–Ti99 1.98"], "rise_from_its_starting_place_Å": 0.24, "bader_charges_e": {"Ti98": 2.38, "O128": -1.22, "O134": -1.24, "sum over the ligands": -0.53}, "gap_eV": {"r²SCAN+rVV10": 2.23, "HSE06-D3(BJ)": 3.15}, "band_edges_from_the_vacuum_eV": {"r²SCAN+rVV10": {"highest_filled": -6.28, "lowest_empty": -4.05}, "HSE06-D3(BJ)": {"highest_filled": -6.8, "lowest_empty": -3.65}}, "dipole_e_Å": 0.25, "positions_Å": "O86 2.37 1.72 12.87; Ti98 2.37 1.77 14.88; Ti99 4.77 3.48 14.84; O109 0.42 1.83 14.89; O110 2.84 3.64 14.78; O118 1.90 -0.16 14.89; O119 4.33 1.61 14.82; O123 2.90 6.03 16.12; H127 3.31 5.43 16.75; O128 2.47 1.79 16.81; C129 3.06 1.27 17.82; C130 2.34 0.14 18.49; C131 4.29 1.72 18.31; C132 5.04 2.78 17.81; C133 6.33 3.16 18.44; O134 4.67 3.51 16.82; H135 1.35 0.50 18.80; H136 2.88 -0.24 19.35; H137 2.18 -0.66 17.76; H138 4.69 1.19 19.16; H139 6.31 4.21 18.72; H140 7.14 3.03 17.71; H141 6.56 2.55 19.32"}, {"state": "Hacac", "formula": "C₅H₈O₂", "bonded_neighbours_Å": {"H1": "O8 1.03"}, "bader_charges_e": {"H1": 0.65, "O8": -1.2}}]}, "notes_on_the_results": {"doubts": ["Binding on this face swings with the number of layers. On the bare slab, split water is bound about 0.1 eV (8%) more strongly than the mean for six and seven layers, and NH₃ within 2% of it. The slab's highest filled level lies in its lower half, about 0.3 eV inside the upper half's gap."]}, "run_times": ["r²SCAN+rVV10 relaxation in our DFT code, with the learned potential PET-MAD choosing the steps, 4 runs (126 to 141 atoms): 46 to 88 s each on 16 vCPUs (AMD EPYC).", "r²SCAN+rVV10 single point in our DFT code, with a search for lower electronic states, 4 runs (126 to 141 atoms): 83 to 117 s each on 16 vCPUs (AMD EPYC).", "search for low forms with the learned potential PET-MAD and D3(BJ), 4 runs (129 to 141 atoms): 2,731 to 6,318 s each on 16 vCPUs (AMD EPYC, Intel Xeon).", "search for low forms with the learned potential PET-MAD and D3(BJ) (126 atoms): 2,694 s on 32 vCPUs (AMD EPYC).", "rev-vdW-DF2 single point in our DFT code, with a search for lower electronic states, 2 runs (126 to 141 atoms): 41 to 47 s each on 16 vCPUs (AMD EPYC).", "RPBE single point in our DFT code, with a search for lower electronic states, 2 runs (126 to 141 atoms): 26 to 48 s each on 16 vCPUs (AMD EPYC).", "HSE06-D3(BJ) single point in our DFT code, with a search for lower electronic states, 2 runs (126 to 141 atoms): 18 to 19 s each on one H200.", "ωB97M-V single point in our DFT code, with a search for lower electronic states (126 atoms): 35 s on one H100.", "ωB97M-V single point in our DFT code, with a search for lower electronic states (141 atoms): 34 s on one H200.", "search for a molecule's low forms with the learned potential OrbMol-v2 (15 atoms): 105 s on 8 vCPUs (AMD EPYC).", "r²SCAN+rVV10 relaxation of a molecule in our DFT code, with the learned potential OrbMol-v2 choosing the steps (15 atoms): 28 s on 16 vCPUs (AMD EPYC).", "r²SCAN+rVV10 single point of a molecule in our DFT code, with a search for lower electronic states (15 atoms): 48 s on 8 vCPUs (AMD EPYC).", "rev-vdW-DF2 single point of a molecule in our DFT code, with a search for lower electronic states (15 atoms): 30 s on 8 vCPUs (AMD EPYC).", "RPBE single point of a molecule in our DFT code, with a search for lower electronic states (15 atoms): 18 s on 8 vCPUs (AMD EPYC).", "HSE06-D3(BJ) single point of a molecule in our DFT code, with a search for lower electronic states (15 atoms): 13 s on one H200.", "ωB97M-V single point of a molecule in our DFT code, with a search for lower electronic states (15 atoms): 21 s on one H200."]}